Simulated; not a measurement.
{"film": "amorphous InGaZnO₄ of low density (4.75 g/cm³)", "defect": "one H in an oxygen vacancy", "method": "Plane-wave PAW DFT in VASP 6.6.1, with the potentials In_d, Ga_d_GW, Zn, O and H, at 450 eV, in a periodic amorphous cell of about 72 metal atoms, made self-consistent at the one k-point (¼, ¼, ¼). Each run begins with a rough one in PBEsol, which in a charged cell gives a BRMIX warning, as it starts from neutral atoms. Every run is a single point at a structure that r²SCAN relaxed in our DFT code, in a cell that a learned potential had quenched. A defect's structure is a minimum from a search about one site. It needn't be the lowest there, nor its charge the stable one. The cell has one defect for about 100 O, and a uniform background cancels any charge. Its O are matched to the perfect film's by the least movement, which also names any vacant site, and a distance from the defect is from the nearest of that site and its H. r²SCAN and LAK are meta-GGAs, and HSE06 is a screened hybrid. A quadrupole coupling, as NMR sees it, is C_Q = eQV_zz/h, where V_zz is the largest principal value in size of the electric field gradient at the nucleus, with the atoms at rest and no spin. η is that tensor's asymmetry, from 0 to 1, and near 1 the sign of C_Q means little. Q is 2.85783 for ²H, −25.58 for ¹⁷O, 772 for ¹¹⁵In, 107 for ⁷¹Ga and 122 for ⁶⁷Zn, in mb (Pyykkö, Mol. Phys. 116, 1328, 2018), the last good to 8%. The cores are frozen, so their polarisation is left out. The atoms described are any H, any hydroxyl's O, the nearest metal to any H on metal and, where electrons are trapped, the nearby metal or pair of metals whose spheres gain most s electrons in r²SCAN. Beside an H, those must also match the metals that hold the electrons in our DFT code. If that leaves no O or no metal, the most changed one is added, which is that within 4 Å whose 1s level the defect moves most, up or down. In, Ga and Zn count as bonded to O within 2.65, 2.35 and 2.5 Å, and to H within 2.45, 2.2 and 2.25, and H to O within 1.3.", "film's_making": "The film is modelled by 8 cubic, periodic and stoichiometric cells of 168 atoms, with no surface and no hydrogen of their own. A learned potential cooled each from a melt, at 10 K/ps from 1,900 to 700 K, in a swollen box that it then released, which left it less dense, with wider voids. r²SCAN relaxed the cells to zero pressure, though a cube keeps a shear stress of about 1 GPa, and aged them: it put a vacancy (neutral, and +2) or a proton at each O, or a hydride beside each metal atom, relaxed, undid that and relaxed again, and kept any form that was over 0.04 eV lower with no O–O or metal–metal bond. A wider search can still find lower ones. A sputtered or ALD film isn't made so, and its structure may differ.", "known_errors": "Against PySCF's r²SCAN with all electrons in 11 small molecules, the gradients at In, Ga and Zn were on average 10 to 12% too small with the usual potentials, and 2 to 4% with semicore ones, which free the next s and p shells. With either they were about 4% too small at O, and 3% too large at H. In four cells of amorphous InGaZnO₄, semicore potentials raised In's by 10%, Ga's by 9% and Zn's by 4%. No value here is corrected for that. In five defects' cells with the usual potentials, a cutoff of 600 eV or four k-points moved an element's in r²SCAN by under 1% on average. No larger cell was tried, and no second code has repeated a film.", "lab_check": "Against seven measured couplings of Zn, Ga and O in crystalline oxides and hydroxides, r²SCAN's median miss was 20%, which misses our bar of 15%, LAK's 20% and HSE06's 18%. r²SCAN's were 20 to 26% too small at three Ga, 43% at the one Zn, and up to 17% too large at three O. With semicore potentials, which we tried afterwards, its median miss was 18%. We found none at In or H, or in a film.", "series": "Quadrupole couplings: single H atoms in oxygen vacancies in amorphous InGaZnO₄ of low density (4.75 g/cm³)", "cell": {"name": "cell 7, site 130", "atoms_with_no_defect": "In24 Ga24 Zn24 O96", "side_Å": 13.74, "film's_density_g/cm³": 4.75}, "charge": "+1", "hydrogen_is": "H on metal", "metals_about_the_vacant_site_in_the_perfect_film": "In2Ga", "atoms_within_4_Å_of_the_defect_or_described_below,_by_their_numbers_in_this_cell,_xyz_in_Å": "the vacant site: 0.07 0.06 0.08; H 167: 0.00 0.00 0.00; Ga 39: -0.33 -0.91 1.38; In 20: 0.18 -0.50 -2.05; In 18: 1.04 2.10 0.02; O 120: 1.52 -1.69 1.03; O 87: -2.01 0.39 1.48; O 112: 0.73 1.52 -1.95; O 129: 2.59 1.12 1.01; Ga 45: -1.36 2.04 1.85; Zn 61: 2.18 -0.33 2.26; O 107: -1.67 -1.49 -2.09; O 119: 0.29 -0.67 3.13; O 85: -1.30 -2.44 1.50; O 158: -0.87 3.12 0.38; O 140: 0.29 2.04 2.63; O 139: 1.09 -2.42 -2.00; Ga 34: -3.74 0.33 0.75", "nuclei": [{"nucleus": "²H of atom 167", "is": "an H on metal", "neighbours_(and_how_many_O_each_metal_has)": "Ga at 1.69 Å (4 O), In at 2.12 Å (4 O), In at 2.34 Å (4 O); nearest O at 2.50 and 2.52 Å", "C_Q_MHz": {"r²SCAN": 0.055, "LAK": 0.058, "HSE06": 0.057}, "η": {"r²SCAN": 0.45, "LAK": 0.46, "HSE06": 0.47}}, {"nucleus": "¹⁷O of atom 112", "is": "the most changed O within 4 Å", "neighbours_(and_how_many_O_each_metal_has)": "In at 2.08 Å (4 O), In at 2.10 Å (4 O), In at 2.17 Å (5 O)", "from_the_defect_Å": 2.58, "in_the_perfect_film": "In at 2.08 Å (5 O), In at 2.08 Å (5 O), In at 2.12 Å (5 O)", "moved_from_there_Å": 0.17, "in_the_perfect_film_in_r²SCAN": {"C_Q_MHz": 4.82, "η": 0.5}, "C_Q_MHz": {"r²SCAN": 5.64, "LAK": 4.91, "HSE06": 5.96}, "η": {"r²SCAN": 0.07, "LAK": 0.08, "HSE06": 0.07}}, {"nucleus": "⁷¹Ga of atom 39", "is": "the nearest metal to an H on metal", "neighbours": "O at 1.82, 1.87, 2.04 and 2.12 Å; H at 1.69 Å; nearest metal Zn at 2.72 Å", "from_the_defect_Å": 1.67, "in_the_perfect_film": "O at 1.81, 1.82, 1.87 and 1.89 Å; nearest metal Zn at 2.87 Å", "moved_from_there_Å": 0.55, "in_the_perfect_film_in_r²SCAN": {"C_Q_MHz": -17.0, "η": 0.41}, "C_Q_MHz": {"r²SCAN": 16.3, "LAK": 16.7, "HSE06": 16.8}, "η": {"r²SCAN": 0.49, "LAK": 0.46, "HSE06": 0.48}}], "other_atoms_within_4_Å": {"columns": "the atom (and its neighbours), its distance from the defect in Å, C_Q in MHz in the perfect film in r²SCAN, the same here in r²SCAN, LAK and HSE06, and η here in r²SCAN", "rows": ["In 20 (4 O and 1 H, was 5 O) 2.12 273 235 228 248 0.69", "In 18 (4 O and 1 H, was 5 O) 2.26 217 298 295 314 0.53", "O 120 (Ga2Zn, was GaZn2) 2.46 -4.43 -4.55 -4.32 -4.74 0.96", "O 87 (Ga3) 2.52 5.65 6.02 5.53 6.21 0.28", "O 129 (In2Zn) 2.88 4.22 5.22 4.77 5.42 0.25", "Ga 45 (4 O) 3.02 12.4 15.7 15.8 16.7 0.78", "Zn 61 (4 O) 3.06 16.0 26.5 27.0 26.9 0.50", "O 107 (In2Ga) 3.06 5.33 5.39 5.00 5.63 0.47", "O 119 (InGaZn) 3.14 -2.90 -3.73 -3.51 -3.93 0.42", "O 85 (InGaZn) 3.15 5.07 5.65 5.22 5.89 0.26", "O 158 (In2GaZn) 3.21 4.32 4.45 4.13 4.65 0.17", "O 140 (InGaZn) 3.23 3.62 3.63 3.48 3.77 0.83", "O 139 (In2Ga) 3.32 4.36 -4.45 -4.20 -4.59 0.99", "Ga 34 (4 O) 3.83 17.1 13.6 13.5 14.0 0.47"]}, "run_times": ["r²SCAN ground state, with core levels and field gradients, in VASP, 2 runs (168 atoms): 837 to 931 s each on 16 vCPUs (AMD EPYC).", "LAK ground state, with core levels and field gradients, in VASP (168 atoms): 728 s on 16 vCPUs (Intel Xeon).", "HSE06 ground state, with core levels and field gradients, in VASP (168 atoms): 2,940 s on 16 vCPUs (Intel Xeon)."]}